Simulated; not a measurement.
{"material": "amorphous Ca₃₆B₃₅Al₂₉ oxide", "nominal_atomic_percent": {"Al": 12.5, "B": 15.09, "Ca": 15.52, "O": 56.9}, "how_its_cells_were_made": "The learned potential PET-MAD-S 1.6 cooled 6 melts of about 102 atoms (starting temperature 3400 to 4100 K) at 93 to 110 K/ps, with its pressure corrected to DFT's, to 45% of their starting temperature, and then to 300 K in a few ps. VASP, in r²SCAN+rVV10 without spin, then relaxed each glass's atoms and volume at 0 K. Springs kept the hot anions from pairing. So fast a quench leaves more disorder than a real glass has, and the composition may really crystallise or unmix.", "cell": "Number 4 of 6. One cell's values scatter about the glass's.", "atoms_in_the_cell": {"Al": 13, "B": 15, "Ca": 16, "O": 58}, "structure": {"method": "A learned potential's quench, last relaxed in r²SCAN+rVV10 by our DFT code.", "cubic_cell_side_angstrom": 10.833, "positions_angstrom": {"Al": [[5.58, 3.64, 8.55], [2.19, 5.96, 10.05], [1.99, 3.25, 4.55], [6.59, 6.41, 2.93], [4.49, 6.32, 8.13], [10.07, 10.13, 0.33], [1.13, 1.09, 6.77], [7.19, 9.45, 8.34], [7.01, 7.25, 9.57], [3.97, 2.27, 10.09], [10.44, 2.24, 0.82], [5.24, 9.11, 2.7], [4.91, 5.1, 0.54]], "B": [[1.67, 3.45, 0.04], [10.14, 3.23, 3.27], [7.76, 3.86, 7.77], [6.64, 2.13, 6.04], [4.33, 3.15, 2.67], [1.98, 8.47, 3.31], [8.65, 7.7, 4.07], [0.42, 9.97, 8.48], [4.91, 8.64, 7.42], [10.2, 2.18, 8.61], [8.32, 0.56, 8.11], [7.87, 5.57, 0.7], [3.53, 9.36, 4.94], [0.79, 7.98, 0.11], [8.13, 10.2, 2.48]], "Ca": [[4.13, 0.33, 7.84], [7.05, 6.27, 6.2], [9.85, 4.95, 9.91], [9.81, 9.24, 5.92], [0.09, 0.38, 3.41], [6.28, 10.81, 0.34], [2.49, 10.73, 0.76], [2.2, 8.14, 7.04], [2.63, 4.0, 7.36], [4.19, 8.26, 10.58], [10.36, 6.51, 2.36], [9.65, 2.79, 5.81], [6.96, 10.34, 5.1], [4.05, 1.1, 4.46], [3.37, 6.04, 3.56], [7.39, 3.46, 3.13]], "O": [[6.76, 10.0, 2.66], [2.32, 2.07, 5.88], [5.35, 2.27, 2.73], [4.69, 9.71, 4.27], [0.24, 0.61, 1.0], [7.66, 7.72, 8.02], [1.48, 0.03, 8.15], [5.18, 7.38, 2.77], [0.46, 2.7, 3.88], [6.49, 8.89, 9.96], [6.78, 2.92, 7.22], [7.61, 2.12, 5.1], [0.26, 8.86, 7.71], [1.82, 9.78, 3.0], [10.57, 8.52, 0.81], [8.2, 6.47, 10.55], [3.11, 10.11, 5.96], [10.33, 10.3, 9.45], [0.42, 2.51, 7.78], [8.89, 10.31, 3.58], [4.12, 2.54, 8.35], [7.77, 8.13, 5.05], [4.35, 0.6, 10.17], [2.79, 8.22, 4.56], [1.78, 4.26, 9.76], [7.45, 0.33, 9.12], [2.74, 6.29, 8.39], [3.94, 8.83, 8.36], [8.52, 10.41, 1.16], [8.76, 4.44, 7.11], [8.8, 4.73, 1.13], [9.53, 2.38, 2.33], [5.46, 6.41, 9.6], [5.82, 9.62, 7.18], [6.54, 5.27, 4.21], [3.13, 2.79, 3.31], [10.04, 2.53, 9.92], [10.77, 0.51, 5.68], [1.91, 8.65, 10.58], [6.56, 5.57, 1.26], [1.66, 7.32, 2.7], [9.13, 1.66, 7.9], [4.4, 9.73, 1.37], [8.29, 10.4, 7.14], [2.29, 4.8, 5.2], [5.06, 3.66, 10.35], [7.3, 4.18, 9.0], [9.52, 4.25, 3.84], [5.59, 1.29, 6.02], [8.15, 7.22, 2.85], [2.5, 2.38, 0.19], [3.48, 6.11, 0.35], [4.92, 7.42, 6.77], [4.95, 4.84, 7.43], [4.37, 4.41, 2.12], [9.99, 7.67, 4.28], [0.65, 3.67, 0.93], [0.64, 6.61, 10.6]]}}, "density": {"method": "The volume that VASP's r²SCAN+rVV10 gave after the learned potential's quench.", "known_error": "It was 4% from the measured density (root mean square) in 45 oxide glasses and dense films.", "g_per_cm3": 2.72}, "thermal_conductivity": {"method": "Calculated by the harmonic theory of Allen and Feldman, in r²SCAN+rVV10 without spin, by our plane-wave PAW DFT code. That relaxed the cell's atoms again at its volume, to 0.003 eV/Å, and found its force constants by perturbation theory, at 500 eV and Γ. They were interpolated to 4×4×4 wavevectors, with the long-ranged forces of the Born charges. A mode's diffusivity sums its couplings to the others by the heat flux, and we gave that sum's delta function a Gaussian's standard deviation of 1.3 meV, which is four spacings of the lower half of the modes. The modes have Bose–Einstein statistics, and the structure is frozen at every temperature. Anharmonicity, the long free paths of sound waves, any electrons' heat and a film's interfaces are left out.", "known_error": "It usually reads low, and it failed its check on films. For about 55 bulk oxide glasses at room temperature, it gave a median 0.8 of the measured value, and 0.65 to 1.1 for eight in ten. About a quarter of those were measured as diffusivities, which we multiplied by our own heat capacities. For 19 oxide and nitride films the median was 0.8 too, but that range was 0.5 to 1.6, and it predicted the changes between one laboratory's films no better than assuming none. In–Zn and In–Ga–Zn oxides read 0.45 to 0.75, and no oxide of Hf or Zr could be checked. Other temperatures are nearly unchecked, and the cold values can be much lower still, as Si₃N₄'s was at 100 K.", "cautions": ["Some of these results are doubtful; see the notes after them."], "at_300_k_w_per_m_k": 0.797, "along_x_y_and_z_at_300_k_w_per_m_k": [0.796, 0.811, 0.783], "by_temperature_w_per_m_k": {"100 K": 0.45, "150 K": 0.601, "200 K": 0.693, "250 K": 0.754, "300 K": 0.797, "400 K": 0.851, "500 K": 0.883, "600 K": 0.903}, "notes_on_the_results": {"cautions": ["In this cell, some interpolated modes away from Γ are imaginary, and are left out."]}}, "dielectric_response": {"method": "Perturbation theory in r²SCAN+rVV10 by our DFT code, on a shifted 2×2×2 mesh, with the ions' part from the harmonic modes at Γ. One soft mode can dominate that part in a cell.", "known_error": "These weren't themselves checked against measurements. In 356 oxide cells both constants were a median 2% above those of a method in VASP, whose static constant erred by about 25% against measured oxides. That one was 1.6 to 1.8 times too high for five of nine films with much La or Zr, and only 0.4 to 0.6 of the four highest measured constants, those of Nb₂O₅, SrTa₂O₆, LaLuO₃ and a bismuth borate.", "electronic_dielectric_constant": 2.69, "static_dielectric_constant": 10.4, "mean_born_charges_e": {"Al": 2.58, "B": 2.04, "Ca": 2.34, "O": -1.75}}, "run_times": ["r²SCAN+rVV10 relaxation, perturbation theory with a field and Allen–Feldman sums in our DFT code (102 atoms): 398 s on 16 vCPUs (AMD EPYC)."]}